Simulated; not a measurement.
{"material": "ZrO2 with Sc on 12.5% of the cation sites and compensating vacancies on 3.12% of the O sites, as a (111) film at 0% biaxial strain", "wanted": "its permittivity, stiffness and piezoelectric constants", "series": ["ZrO2 with 2n Sc on cation sites and n anion vacancies, in a cell of 32 formula units, as a (111) film at 0% strain: the number n changes", "Fluorite oxides with 4 Sc on cation sites and 2 anion vacancies, in a cell of 32 formula units, as a (111) film at 0% strain: the host changes", "ZrO2 with 4 X on cation sites and 2 anion vacancies, in a cell of 32 formula units, as a (111) film at 0% strain: the element X changes", "ZrO2 with 4 Sc on cation sites and 2 anion vacancies, in a cell of 32 formula units, as a (111) film: the strain changes"], "method": "Plane-wave PAW DFT in our DFT code, at 0 K, in a neutral periodic cell of 32 formula units, Zr28Sc4O62, with a smooth cutoff centred at 570 eV (510 in HSE06). Structures were searched with the learned potential PET-MAD, and relaxed on the forces of r²SCAN+rVV10. The cations are in one fixed quasi-random arrangement. Vacancies and guest anions are on the lowest sites that a search of each stress-free phase found. The search for the tetragonal phase leans against forms in which Hf and Zr lose their eighth bond, so such a form can lie lower. The film is a bulk cell with no surfaces, whose plane is held at this strain from the same composition's stress-free polar phase (positive is tensile). It can stretch and shear out of that plane. The other phases are clamped to that plane, each in the lowest of the orientations that fit it best. One that wasn't found may last in an orientation that fits less well. Values in r²SCAN, PBEsol and LDA are each relaxed again in that functional, on its own lattice. Gaps are between the last filled and the first empty level on four k-points that include Γ, after a search for lower electronic states, and HSE06's are on the r²SCAN+rVV10 structures. Optical permittivities and Born charges are by perturbation theory, on k-points that our DFT code refines. The ions' harmonic response, the stiffness and the Berry phases are by finite differences on the k-point (¼, ¼, ¼).", "definitions": "Permittivities are relative and at fixed strain, stiffnesses are at fixed field, and piezoelectric constants are the proper ones. All are those of one domain, with no part from moving walls, hopping defects or a change of phase. Axes 1, 2 and 3 are x, y and z, which lie along or near each cell's a, b and c. In the polar phase a is the long axis, and c points along the polarisation as counted from the fluorite structure. The tetragonal phase has a cell like the fluorite's, and its fourfold axis is that of its largest shift, which is usually a. d33f is along the normal of the film, with the plane across it clamped. A mean is a third of the trace. Stiffnesses are the slopes of the stress in the strained state, and C13 is that of σ3. The effective polar frequency is that at which one vibration with all the Born charges' strength would give the ions' part of the permittivity. The shifts are means along axis 3, for a field or a strain along it, and linearity is tested only there. Coordinations are Hoppe's effective ones.", "known_errors": ["Mean errors of r²SCAN+rVV10 against measurements at room temperature, with marks that were set beforehand: monoclinic and polar fluorites' static permittivity, 17% on 4 values (mark 25%); bulk yttria-stabilised zirconia's static permittivity, 21% on 4 values (mark 20%) and 44% on 1 change with doping, which misses; doped tetragonal and cubic films' static permittivity, 41% on 6 values (mark 25%), which misses; yttria-stabilised zirconia's optical permittivity, 9% on 1 value (mark 10%).", "For HfO2 and its alloys alone, the sizes were off by these amounts: static permittivity −31 to +145% (8 values).", "For ZrO2 and its alloys alone, the sizes were off by these amounts: static permittivity −11 to +27% (6 values); optical permittivity +9% (1 value).", "Laboratories differ by up to about half on these permittivities. Stiffnesses, piezoelectric constants, strained films and uncompensated vacancies weren't checked against measurements.", "Against denser k-meshes, in one or two doped cells, the semilocal permittivities, stiffnesses and e33 moved by 0.2% at most, and the shears' e by under 2%, but the one k-point splits tetragonal HfO2's two equal principal values by up to 6%.", "In 16 polar cells VASP, along our DFT code's patterns of shifts, differed on average by 2.9% in the ions' part of ε33, 3.7% in e33 and 0.6% in C33.", "In 3 doped hafnias, the standard deviation between two or three quasi-random arrangements was 0 to 2% in the monoclinic phase's mean static permittivity, 1 to 5% in the polar one's, 18 to 39% in the tetragonal one's and 7 to 43% in e33.", "In 5 doped zirconias, the standard deviation between two or three quasi-random arrangements was 0 to 1% in the monoclinic phase's mean static permittivity, 1 to 10% in the polar one's, 2 to 7% in the tetragonal one's and 3 to 32% in e33."], "doubts": ["Some of these results are doubtful; see the notes after them."], "phases": {"polar orthorhombic (Pca2₁)": {"mean_static_permittivity": {"r²SCAN+rVV10": 31.7, "r²SCAN": 30.1, "PBEsol": 32.6, "LDA": 37.1}, "static_permittivity_normal_to_the_film": {"r²SCAN+rVV10": 30.9, "r²SCAN": 29.2, "PBEsol": 31.8, "LDA": 34.9}, "static_permittivity_11_22_33": {"r²SCAN+rVV10": [21.4, 27.2, 46.5], "r²SCAN": [21.6, 27.9, 40.9], "PBEsol": [22.7, 29.0, 46.1], "LDA": [22.5, 30.2, 58.7]}, "mean_optical_permittivity": {"r²SCAN+rVV10": 4.94, "r²SCAN": 4.92, "PBEsol": 5.39, "LDA": 5.39}, "e33_C_per_m2": {"r²SCAN+rVV10": -0.13, "r²SCAN": -0.38, "PBEsol": -0.24, "LDA": 0.48}, "e31_C_per_m2": {"r²SCAN+rVV10": 1.41, "r²SCAN": 0.01, "PBEsol": 1.24, "LDA": 3.3}, "e32_C_per_m2": {"r²SCAN+rVV10": -1.65, "r²SCAN": -1.53, "PBEsol": -1.42, "LDA": -1.17}, "e15_C_per_m2": {"r²SCAN+rVV10": 0.09, "r²SCAN": -0.01, "PBEsol": 0.07, "LDA": 0.39}, "e24_C_per_m2": {"r²SCAN+rVV10": 0.9, "r²SCAN": 0.77, "PBEsol": 0.9, "LDA": 1.2}, "d33f_pm_per_V": {"r²SCAN+rVV10": 2.07, "r²SCAN": 0.95, "PBEsol": 1.86, "LDA": 5.03}, "C11_C22_C33_GPa": {"r²SCAN+rVV10": [305, 388, 398], "r²SCAN": [308, 381, 393], "PBEsol": [299, 372, 382], "LDA": [314, 414, 417]}, "C23_C13_C12_GPa": {"r²SCAN+rVV10": [133, 98, 138], "r²SCAN": [128, 95, 126], "PBEsol": [129, 99, 133], "LDA": [143, 107, 144]}, "C44_C55_C66_GPa": {"r²SCAN+rVV10": [61, 56, 83], "r²SCAN": [64, 53, 83], "PBEsol": [58, 54, 79], "LDA": [60, 51, 83]}, "gap_eV": {"r²SCAN+rVV10": 4.06, "r²SCAN": 4.08, "PBEsol": 3.6, "LDA": 3.67, "HSE06": 5.19}, "lattice_constants_A": {"r²SCAN+rVV10": [5.233, 5.065, 5.107], "r²SCAN": [5.249, 5.075, 5.12], "PBEsol": [5.219, 5.053, 5.096], "LDA": [5.155, 5.025, 5.051]}, "what_explains_them_in_r²SCAN+rVV10": {"volume_per_cation_site_A3": 33.84, "density_g_per_cm3": 5.714, "by_element": {"Sc": {"coordination": 6.2, "bond_A": 2.136, "bader_charge_e": 2.12, "mean_born_charge_e": 3.96, "shift_against_O_pm_per_MV_per_cm": 2.35, "shift_against_O_pm_per_percent_of_strain": -0.3}, "Zr": {"coordination": 6.5, "bond_A": 2.14, "bader_charge_e": 2.68, "mean_born_charge_e": 5.32, "shift_against_O_pm_per_MV_per_cm": 2.04, "shift_against_O_pm_per_percent_of_strain": -0.27}, "O": {"coordination": 3.4, "bond_A": 2.141, "bader_charge_e": -1.35, "mean_born_charge_e": -2.66}}, "mean_stress_in_the_plane_GPa": 0.4, "anions'_mean_polar_shift_A": 0.212, "vacancies'_and_guest_anions'_sites": [{"what": "anion vacancy", "bonded_sites": ["Sc", "Zr", "Zr"], "nearest_dopant_A": 2.0, "nearest_vacancy_A": 5.8}, {"what": "anion vacancy", "bonded_sites": ["Sc", "Zr", "Zr"], "nearest_dopant_A": 2.2, "nearest_vacancy_A": 5.8}], "effective_polar_frequency_per_cm": 260, "ions'_part_of_the_permittivity_33": {"linear": 41.6, "between fields of ±1 MV/cm": 44.6}, "with_the_ions_clamped": {"e33_C_per_m2": 0.51, "C33_GPa": 431}, "ions'_part_of_e33_C_per_m2": {"linear": -0.64, "between strains of ±0.5%": -0.64}}}, "tetragonal (P4₂/nmc)": {"orientation": "It has its fourfold axis at about 55° to the film's normal.", "mean_static_permittivity": {"r²SCAN+rVV10": 40.8, "r²SCAN": 44.6, "PBEsol": 43.9, "LDA": 36.5}, "static_permittivity_normal_to_the_film": {"r²SCAN+rVV10": 37.6, "r²SCAN": 40.3, "PBEsol": 39.2, "LDA": 33.9}, "static_permittivity's_principal_values": {"r²SCAN+rVV10": [20.9, 48.3, 53.0], "r²SCAN": [21.0, 53.2, 59.6], "PBEsol": [22.5, 50.8, 58.5], "LDA": [22.7, 41.6, 45.2]}, "mean_optical_permittivity": {"r²SCAN+rVV10": 5.02, "r²SCAN": 4.98, "PBEsol": 5.48, "LDA": 5.49}, "gap_eV": {"r²SCAN+rVV10": 4.49, "r²SCAN": 4.5, "PBEsol": 3.92, "LDA": 3.87, "HSE06": 5.62}, "lattice_constants_A": {"r²SCAN+rVV10": [5.167, 5.077, 5.08], "r²SCAN": [5.187, 5.089, 5.09], "PBEsol": [5.148, 5.065, 5.068], "LDA": [5.088, 5.027, 5.029]}, "share_of_Hf_and_Zr_with_eight_bonds_of_those_that_vacancies_allow": {"r²SCAN+rVV10": 1.0, "r²SCAN": 1.0, "PBEsol": 1.0, "LDA": 1.0}, "what_explains_them_in_r²SCAN+rVV10": {"angles_deg": [90.1, 91.0, 90.6], "volume_per_cation_site_A3": 33.3, "density_g_per_cm3": 5.806, "by_element": {"Sc": {"coordination": 6.3, "bond_A": 2.155, "bader_charge_e": 2.12, "mean_born_charge_e": 3.96, "shift_against_O_pm_per_MV_per_cm": 1.39}, "Zr": {"coordination": 6.8, "bond_A": 2.158, "bader_charge_e": 2.69, "mean_born_charge_e": 5.4, "shift_against_O_pm_per_MV_per_cm": 1.78}, "O": {"coordination": 3.5, "bond_A": 2.158, "bader_charge_e": -1.35, "mean_born_charge_e": -2.69}}, "mean_stress_in_the_plane_GPa": 1.0, "anions'_mean_tetragonal_shift_along_a_b_c_A": [0.22, 0.01, 0.0], "vacancies'_and_guest_anions'_sites": [{"what": "anion vacancy", "bonded_sites": ["Sc", "Zr", "Zr", "Zr"], "nearest_dopant_A": 2.1, "nearest_vacancy_A": 5.7}, {"what": "anion vacancy", "bonded_sites": ["Sc", "Sc", "Zr", "Zr"], "nearest_dopant_A": 2.0, "nearest_vacancy_A": 5.7}], "effective_polar_frequency_per_cm": 227, "ions'_part_of_the_permittivity_33": {"linear": 44.0, "between fields of ±1 MV/cm": 44.0}}}, "monoclinic (P2₁/c)": {"not_found": "It relaxed to a structure nearer to the tetragonal phase. It ended 0.35 Å rms from the pure tetragonal phase, with 0 atoms over 0.7 Å from its sites, and 19% of the way to the antipolar phase."}}, "r²SCAN+rVV10_structure_of_the_polar_phase": {"cell_A": [[10.466, 0.001, 0.011], [0.002, 10.129, 0.011], [0.002, 0.001, 10.215]], "fractional_positions": {"Sc": "0.9809 0.9955 0.0008; 0.7731 0.4808 0.7308; 0.4877 0.4890 0.5037; 0.5116 0.2701 0.2697", "Zr": "0.9839 0.9908 0.5062; 0.0118 0.7585 0.7554; 0.0160 0.7622 0.2542; 0.9854 0.4992 0.9979; 0.9885 0.4953 0.4964; 0.0162 0.2589 0.7533; 0.0154 0.2551 0.2489; 0.7567 0.9892 0.7526; 0.7650 0.9953 0.2577; 0.7429 0.7650 0.0152; 0.7345 0.7552 0.5008; 0.7629 0.4887 0.2510; 0.7566 0.2603 0.9909; 0.7368 0.2572 0.4987; 0.4837 0.9748 0.9740; 0.4862 0.0000 0.4939; 0.4896 0.7472 0.7252; 0.5114 0.7549 0.2494; 0.4895 0.4838 0.0079; 0.5142 0.2610 0.7520; 0.2548 0.9979 0.7456; 0.2703 0.9967 0.2454; 0.2320 0.7576 0.0035; 0.2342 0.7592 0.4990; 0.2691 0.4899 0.7560; 0.2676 0.4911 0.2539; 0.2356 0.2583 0.0081; 0.2359 0.2611 0.5012", "O": "0.8558 0.8668 0.8801; 0.8800 0.8566 0.6317; 0.8664 0.8581 0.3808; 0.8815 0.8583 0.1312; 0.9023 0.6106 0.8331; 0.8264 0.5927 0.5686; 0.9305 0.5922 0.3206; 0.8151 0.5907 0.0753; 0.8722 0.3636 0.8690; 0.8902 0.3572 0.6204; 0.8652 0.3555 0.3705; 0.8931 0.3633 0.1204; 0.9094 0.1100 0.8375; 0.8185 0.0929 0.5869; 0.9285 0.0963 0.3377; 0.8193 0.1054 0.0960; 0.6099 0.8362 0.8675; 0.6288 0.8887 0.6230; 0.6126 0.8882 0.3724; 0.6329 0.9087 0.1157; 0.5895 0.6395 0.5967; 0.6827 0.6593 0.3231; 0.5774 0.6485 0.0798; 0.6226 0.3899 0.8750; 0.6390 0.3782 0.6277; 0.6196 0.3995 0.3789; 0.6377 0.3595 0.1242; 0.6492 0.1195 0.8814; 0.5747 0.1485 0.5910; 0.6717 0.1515 0.3354; 0.3549 0.8573 0.8662; 0.3791 0.8660 0.6137; 0.3623 0.8590 0.3664; 0.3881 0.8527 0.1137; 0.4399 0.5895 0.8368; 0.3350 0.6129 0.6000; 0.4292 0.5988 0.3339; 0.3214 0.5925 0.0790; 0.3689 0.3533 0.8813; 0.3852 0.3579 0.6321; 0.3652 0.3630 0.3835; 0.3872 0.3561 0.1328; 0.4257 0.0856 0.8115; 0.3172 0.0958 0.5705; 0.4306 0.0969 0.3253; 0.3488 0.0976 0.0689; 0.1075 0.8943 0.8748; 0.1312 0.8906 0.6245; 0.1149 0.8958 0.3771; 0.1394 0.8913 0.1278; 0.1729 0.6510 0.8320; 0.0725 0.6567 0.5793; 0.1778 0.6541 0.3312; 0.0662 0.6608 0.0777; 0.1173 0.3941 0.8768; 0.1391 0.3970 0.6256; 0.1146 0.3898 0.3739; 0.1378 0.3955 0.1258; 0.1780 0.1586 0.8304; 0.0711 0.1542 0.5832; 0.1828 0.1584 0.3232; 0.0788 0.1527 0.0799"}}, "notes_on_the_results": {"doubts": ["In r²SCAN+rVV10, r²SCAN and LDA the polar cell lies 25 to 37% of the way from the pure phase to the tetragonal phase, so its piezoelectric constants can be far from an undistorted one's.", "The methods disagree widely on the polar phase's e33, in C/m²: from -0.38 to 0.48."]}, "run_times": ["one phase's search with PET-MAD, and its r²SCAN+rVV10 relaxations in our DFT code, 3 runs (94 atoms): 1,058 to 1,535 s each on 4 vCPUs (AMD EPYC).", "one phase's search with PET-MAD, and its r²SCAN+rVV10 relaxations in our DFT code, 3 runs (94 atoms): 1,934 to 2,224 s each on 8 vCPUs (AMD EPYC).", "one phase's r²SCAN+rVV10 relaxations in our DFT code as a clamped film, with starts and steps from PET-MAD, 3 runs (94 atoms): 360 to 1,017 s each on 8 vCPUs (Intel Xeon).", "r²SCAN+rVV10 relaxations and responses to fields and strains, for 2 phases, in our DFT code (94 atoms): 1,718 s on 16 vCPUs (AMD EPYC).", "the phases relaxed again in r²SCAN, in our DFT code, with steps from PET-MAD (94 atoms): 145 s on 8 vCPUs (Intel Xeon).", "r²SCAN relaxations and responses to fields and strains, for 2 phases, in our DFT code (94 atoms): 1,103 s on 16 vCPUs (Intel Xeon).", "the phases relaxed again in PBEsol, in our DFT code, with steps from PET-MAD (94 atoms): 303 s on 8 vCPUs (Intel Xeon).", "PBEsol relaxations and responses to fields and strains, for 2 phases, in our DFT code (94 atoms): 1,271 s on 16 vCPUs (AMD EPYC 9755).", "the phases relaxed again in LDA, in our DFT code, with steps from PET-MAD (94 atoms): 178 s on 8 vCPUs (Intel Xeon).", "LDA relaxations and responses to fields and strains, for 2 phases, in our DFT code (94 atoms): 681 s on 16 vCPUs (AMD EPYC).", "HSE06 single points in our DFT code, with a search for lower electronic states (94 atoms): 17 s on one H100."]}